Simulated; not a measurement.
{"formula": "CaPbCrCl6", "space_group": "Cc", "property": "magnetic ground state among collinear orders", "method": {"name": "r²SCAN+U+rVV10 (U = 1 eV on Cr)", "program": "dft", "known_error": "On oxides and halides with a U in our tests, it told rightly whether a magnet has a net moment or is an antiferromagnet in 158 of 184, missed measured ordered moments by 0.3 μB on average, and gave an order to 10 of 11 that really have none. Its competing phases and elements may have used any of our builds. Put on one zero, their energies agreed within 0.13 meV per atom in nine of ten, but about one magnetic run in fifty ended in another state."}, "notes": ["The moments are spins alone, and a site's is that within a sphere whose radius is about 0.4 of its atom's shortest bond.", "The values with spin–orbit coupling rest on a further run, with no atom moved and the spins started along c. All the others leave it out.", "In our tests on five chlorides and bromides, the gap in r²SCAN with a U was up to 1.5 eV too narrow.", "With spin–orbit coupling a gap in r²SCAN+U+rVV10 is usually too narrow, so it needn't be nearer the real one than the gap without.", "With a U, an order of the d orbitals can distort a crystal far more than it really does."], "caution": "Some of these results are doubtful; see the notes after them.", "values": {"magnetic_order": "ferromagnetic", "kind_of_order_is_decided_in_this_method": false, "net_moment_μB_per_formula_unit": 4.0, "magnetisation_T": 0.19, "site_moments_μB": {"Cr": 3.45}, "with_spin_orbit": {"sizes_of_spin_moments_μB": {"Cr": 3.45}, "net_spin_moment_μB_per_formula_unit": 4.0}, "without_it_on_the_same_k_points": {"sizes_of_spin_moments_μB": {"Cr": 3.45}, "net_spin_moment_μB_per_formula_unit": 4.0}, "list_of_orders": [{"order": "parallel spins", "energy_meV_per_magnetic_atom": 0}, {"order": "spins opposed in all of the Cr–Cr pairs at 6.61 Å, half at 6.79 Å and half at 7.22 Å", "energy_meV_per_magnetic_atom": 0.0}, {"order": "spins opposed in none of the Cr–Cr pairs at 6.61 Å, none at 6.79 Å and half at 7.22 Å", "energy_meV_per_magnetic_atom": 0.2}, {"order": "spins opposed in none of the Cr–Cr pairs at 6.61 Å, all at 6.79 Å and all at 7.22 Å", "energy_meV_per_magnetic_atom": 0.3}]}, "structure": {"cell": {"a": 6.606, "b": 11.869, "c": 12.371, "beta": 91.74}, "sites": [["Ca", "4a", 0, 0.1651, 0], ["Pb", "4a", 0.0095, 0.4962, 0.7497], ["Cr", "4a", 0.0043, 0.1641, 0.5026], ["Cl", "4a", 0.1462, 0.0171, 0.3935], ["Cl", "4a", 0.168, 0.3247, 0.3702], ["Cl", "4a", 0.2008, 0.3271, 0.8861], ["Cl", "4a", 0.3091, 0.1728, 0.6163], ["Cl", "4a", 0.3518, 0.1955, 0.1156], ["Cl", "4a", 0.3577, 0.4975, 0.6304]], "relaxed_in": "r²SCAN+U+rVV10 (U = 1 eV on Cr)", "starting_structure": "a calculated one from the Alexandria database"}, "ground_state": {"method": "r²SCAN+U+rVV10", "program": "dft", "energy_above_hull_meV_per_atom": 43}, "notes_on_the_results": {"notes": ["By their coarse meshes of k-points, the list's energies can be several meV off.", "The lowest orders that were compared lie within 1 meV per magnetic atom of each other, so in this method the crystal would order only below about 10 K, if at all, unless other pairs of spins couple more strongly.", "The crystal's relaxation began in space group P-31c with 18 atoms in the primitive cell, and didn't keep that symmetry.", "The magnetic order is undecided, since the lowest states are too close to rank with confidence. One of them has opposed spins and no net moment, and the values are for another.", "This is the lowest state found from 11 collinear starts. The list's distances and energies, per Cr, are from rougher runs with fewer k-points, on the structure relaxed from parallel spins. With the full k-points, and relaxed only where that promised a gain, the best other state lies within 0.1 meV per Cr of it. In the rougher runs, an opposed order at +0.3 meV per Cr has a gap in r²SCAN+U+rVV10 that is 0.11 eV wider than parallel spins'. The list leaves out further states, from +0.3 up.", "The electrons with a U may settle in several states, and this is the lowest that a search found in this cell. The orbitals with a U have less symmetry than the starting structure, and the atoms were free to follow. A run that starts from free atoms' orbitals, with high parallel spins, ends instead in a metal. That lies 19 meV per atom above the lowest state that a search of the orbitals finds, with both on a starting guess that a learned potential had relaxed and DFT hadn't."]}}